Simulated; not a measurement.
{"property": "hyperfine couplings of a paramagnetic defect, as ESR and ENDOR would see them", "host": "bulk hexagonal BN", "formula": "BN", "defect": "C on a site of N next to an interstitial H", "symbol": "C_N–H_i", "charge": -1, "spin_S": "1/2", "method": "Every coupling is calculated by DFT, and not measured, in the plane-wave PAW program VASP 6.6.1 (a patched build), with the tensors as in Szász, Hornos, Marsman and Gali (Phys. Rev. B 88, 075202). Each is under its method's name: the screened hybrid HSE06; DD-PBE0, an unscreened hybrid with a share of 1/ε∞ = 0.262 of exact exchange (with ε∞ from r²SCAN in our DFT code); the meta-GGA r²SCAN; or the GGA PBEsol. With less exact exchange a trapped carrier tends to spread further. The cell has 168 sites, on the measured lattice (Wyckoff, Crystal Structures, volume 1, 1963), with the Γ point alone, a cutoff of 400 eV and the PAW files B, C, H and N. The starting structure and the spin came from an earlier search over sites, shapes and spins, in r²SCAN and HSE06 in our DFT code. HSE06 relaxed it at that spin, aiming at forces under 0.05 eV/Å. Each method was then made self-consistent at that one structure and spin, from HSE06's orbitals. The contact term includes VASP's perturbative term for the core's polarisation at B, C and N, which VASP finds with a GGA's potential in every method. The calculation is scalar-relativistic, with no spin–orbit coupling, and so has no g shift and no orbital term. It has no vibrations either. Nuclear spins, moments and abundances are from EasySpin's table, after Stone (IAEA INDC(NDS)-0658 and 0650).", "lab_check": "For nuclei other than transition-metal guests' own, the method passed its check against 73 measured couplings of 45 centres: HSE06's median error in a coupling's size was 7%, with 65 within 30%. DD-PBE0's was 7%, r²SCAN's 10% and PBEsol's 19%. HSE06's median error in 16 measured quadrupole couplings' sizes was 8%, and 58 of 71 centres had the point group of their source's model. Signs weren't checked, and many of the measured values were read from abstracts or from others' tables. Another 8 measured centres have no finished calculation.", "known_error": "In tests in HSE06 on a few centres, the largest coupling of the atom with the most spin changed by up to 7% in a cell twice as large (5 centres, in SiC, AlN, Si₃N₄ and HfO₂), by up to 3% with a higher cutoff and finer grids (9 centres), and by under 1% when relaxed further (10). In the first two of those tests, weaker couplings changed by up to 11% and 6%. All of those were at the Γ point. For five more centres in smaller cells of InGaZnO₄, In₂O₃ and ZnO, three of them at a mean-value point, the higher cutoff and finer grids changed none by over 4%. In narrower gaps the spin reaches further, and the errors are larger: for Se⁺ in Si, in PBEsol, 512 sites on a mesh changed the nearest Si's coupling by about 20%, and a weaker one by over a factor of two. Each PAW file was tested on a few small radicals or free ions, against all-electron X2C in PySCF in the same functional, with the coupling's operator by our own code. Each isotope below has VASP's error in a for the worst test with s-like spin, and for the worst with pure p or d spin, whose a comes from polarisation alone, where there was such a test. Those errors are percentages of the all-electron HSE06 value, and a positive one lies on the side away from zero. With p or d spin, much of r²SCAN's and PBEsol's difference from HSE06 in a is this error in the core's treatment, so b and the atoms' spins compare the functionals more fairly. The field gradients weren't tested in that way. Quadrupole couplings of B, Zn, Ga, Ge and In may be somewhat off. Searching 61 defects again, with three times the random moves, found a lower state at 7 of their 183 stable charges (4%).", "definitions": "Couplings are for H = S·A·I, with the state's whole spin S, and include the sign of the isotope's magnetic moment. The isotropic part a is the contact term. The axial part b is half of the dipolar principal value of largest size, so an axial tensor has a + 2b along its axis and a − b across it. At g = 2, 28.0 MHz splits a line by 1 mT. Vzz is the electric field gradient's principal value of largest size, and η is |Vxx − Vyy|/|Vzz|. In the methods other than HSE06, b and Vzz are from the principal values whose axes lie nearest to HSE06's. An atom's spin is the net spin, in electrons, of all the space that is nearer to it than to any other atom, so a vacancy's is shared among its neighbours. The parts by angular momentum are those within its PAW sphere, which misses much of a diffuse orbital and can take in some of a neighbour's. Places are in Å from the defect's middle. They and the axes are in the Cartesian frame of the primitive cell below. A small v is a vacancy.", "notes": ["In the search this charge was never the lowest, at any Fermi level in the gap, so it would be seen only out of equilibrium, as after light or irradiation."], "structure_in_HSE06": {"in_words": "One C lies 0.32 Å from a 3-fold site of N, with 1 H at 1.29 Å and 3 B at 1.51 Å. One H lies between the sites, with 1 C at 1.29 Å and 1 B at 1.55 Å. Those two atoms are 1.29 Å apart.", "atoms_as_element_x_y_z_spin": ["C 0.00 0.00 0.65 0.08", "H 0.00 0.00 -0.65 0.19", "B 1.29 -0.74 0.92 0.07", "B -1.29 -0.74 0.91 0.07", "B 0.00 1.48 0.92 0.07", "B 0.00 0.01 -2.20 0.19"]}, "spin_on_all_atoms_by_element": {"HSE06": {"B": 0.65, "C": 0.07, "H": 0.19, "N": 0.09}, "DD-PBE0": {"B": 0.65, "C": 0.08, "H": 0.19, "N": 0.09}, "r²SCAN": {"B": 0.66, "C": 0.07, "H": 0.19, "N": 0.08}, "PBEsol": {"B": 0.67, "C": 0.06, "H": 0.17, "N": 0.1}}, "isotopes": {"¹H": {"I": "1/2", "γ/2π_MHz/T": 42.577, "natural_abundance_percent": 99.9885, "tests_on_radicals": {"with s-like spin": {"all_electron_a_in_HSE06_MHz": 1440, "VASP's_error_percent": {"HSE06": 0, "r²SCAN": 1, "PBEsol": 0}}}}, "¹³C": {"I": "1/2", "γ/2π_MHz/T": 10.708, "natural_abundance_percent": 1.07, "tests_on_radicals": {"with s-like spin": {"all_electron_a_in_HSE06_MHz": 288, "VASP's_error_percent": {"HSE06": 1, "r²SCAN": 9, "PBEsol": 5}}, "with pure p spin": {"all_electron_a_in_HSE06_MHz": 83.2, "VASP's_error_percent": {"HSE06": 5, "r²SCAN": 40, "PBEsol": 19}}, "VASP's_error_in_b_in_HSE06_percent": 3}}, "¹¹B": {"I": "3/2", "γ/2π_MHz/T": 13.663, "Q_barn": 0.04059, "natural_abundance_percent": 80.1, "tests_on_radicals": {"with s-like spin": {"all_electron_a_in_HSE06_MHz": 375, "VASP's_error_percent": {"HSE06": 1, "r²SCAN": 2, "PBEsol": 4}}, "with pure p spin": {"all_electron_a_in_HSE06_MHz": -22.0, "VASP's_error_percent": {"HSE06": 99, "r²SCAN": -81, "PBEsol": 5}}, "VASP's_error_in_b_in_HSE06_percent": 2}}, "¹⁴N": {"I": "1", "γ/2π_MHz/T": 3.078, "Q_barn": 0.02044, "natural_abundance_percent": 99.632, "tests_on_radicals": {"with s-like spin": {"all_electron_a_in_HSE06_MHz": 127, "VASP's_error_percent": {"HSE06": 2, "r²SCAN": 13, "PBEsol": 5}}, "with pure p spin": {"all_electron_a_in_HSE06_MHz": 26.2, "VASP's_error_percent": {"HSE06": 6, "r²SCAN": 67, "PBEsol": 22}}, "VASP's_error_in_b_in_HSE06_percent": 3}}}, "about_the_shells": "No symmetry was imposed on the runs. The approximate point group has those of the crystal's operations that keep the nearby atoms within 0.07 Å (0.2 Å in a flexible network, if its bonds match), and the main spins and their couplings within 15%, in HSE06 or on a mesh if one was run. Spins and tensors are averaged over it, since the supercell and its k-point often have less symmetry than the defect. Where they split like nuclei by more than that, the group found is too low. A shell is the nuclei of one element that lie about as far from the defect's middle and whose principal values match within about 5% of the largest, by symmetry or by chance. Its values are their mean, and its place, neighbours and axis are those of one of them. Only the defect's own atoms, those with the most spin and the most strongly coupled are given, and none that lies nearly as close to the defect's image in the next cell. The values are for one frozen structure, whose spin can be gathered on fewer atoms than ESR finds. A real centre that hops or tunnels between like distortions shows their average, and one on another of the host's sites may differ.", "approximate_point_group": "C3v", "shells": [{"nucleus": "¹H", "count": 1, "role": "the defect's own and the one with the most spin in HSE06", "place_Å": "0.00 0.00 -0.65", "neighbours": "1 C at 1.29 Å", "spin_on_each_atom": {"HSE06": 0.189, "DD-PBE0": 0.191, "r²SCAN": 0.186, "PBEsol": 0.165}, "spin_in_its_sphere_in_HSE06": {"s": 0.06, "p": 0.011}, "isotropic_a_MHz": {"HSE06": 230, "DD-PBE0": 230, "r²SCAN": 238, "PBEsol": 209}, "axial_b_MHz": {"HSE06": 20.9, "DD-PBE0": 21.1, "r²SCAN": 21.8, "PBEsol": 17.3}, "principal_values_in_HSE06_MHz": [272, 209, 209], "axis_of_b_in_HSE06": "0.00 0.00 1.00"}, {"nucleus": "¹³C", "count": 1, "role": "the defect's own", "place_Å": "0.00 0.00 0.65", "from_the_nearest_atom_with_the_most_spin_Å": 1.29, "neighbours": "1 H at 1.29 Å and 3 B at 1.51 Å", "spin_on_each_atom": {"HSE06": 0.075, "DD-PBE0": 0.076, "r²SCAN": 0.074, "PBEsol": 0.062}, "spin_in_its_sphere_in_HSE06": {"s": 0.013, "p": 0.017}, "isotropic_a_MHz": {"HSE06": 95.3, "DD-PBE0": 96.8, "r²SCAN": 95.3, "PBEsol": 80.1}, "core's_part_of_a_in_HSE06_MHz": -0.73, "axial_b_MHz": {"HSE06": 3.77, "DD-PBE0": 3.82, "r²SCAN": 4.34, "PBEsol": 3.23}, "principal_values_in_HSE06_MHz": [103, 91.6, 91.6], "axis_of_b_in_HSE06": "0.00 0.00 1.00"}, {"nucleus": "¹¹B", "count": 1, "place_Å": "0.00 0.01 -2.20", "from_the_nearest_atom_with_the_most_spin_Å": 1.55, "neighbours": "3 N at 1.48 Å and 1 H at 1.55 Å", "spin_on_each_atom": {"HSE06": 0.186, "DD-PBE0": 0.188, "r²SCAN": 0.188, "PBEsol": 0.162}, "spin_in_its_sphere_in_HSE06": {"s": 0.02, "p": 0.152}, "isotropic_a_MHz": {"HSE06": 71.1, "DD-PBE0": 72.1, "r²SCAN": 92.3, "PBEsol": 55.9}, "core's_part_of_a_in_HSE06_MHz": -27.2, "axial_b_MHz": {"HSE06": 21.7, "DD-PBE0": 21.9, "r²SCAN": 22.3, "PBEsol": 18.6}, "principal_values_in_HSE06_MHz": [114, 49.4, 49.4], "axis_of_b_in_HSE06": "0.00 0.00 1.00", "quadrupole_coupling_eQVzz/h_MHz": {"HSE06": 1.35, "DD-PBE0": 1.36, "r²SCAN": 1.32, "PBEsol": 1.35}, "η_in_HSE06": 0.0}, {"nucleus": "¹¹B", "count": 3, "place_Å": "-1.29 -0.74 0.91", "from_the_nearest_atom_with_the_most_spin_Å": 2.16, "neighbours": "2 N at 1.45 Å and 1 C at 1.51 Å", "spin_on_each_atom": {"HSE06": 0.07, "DD-PBE0": 0.07, "r²SCAN": 0.069, "PBEsol": 0.067}, "spin_in_its_sphere_in_HSE06": {"s": 0.003, "p": 0.037}, "isotropic_a_MHz": {"HSE06": 5.01, "DD-PBE0": 5.14, "r²SCAN": 8.31, "PBEsol": 4.79}, "core's_part_of_a_in_HSE06_MHz": -6.85, "axial_b_MHz": {"HSE06": 5.11, "DD-PBE0": 5.11, "r²SCAN": 4.98, "PBEsol": 4.9}, "principal_values_in_HSE06_MHz": [15.2, -0.66, 0.44], "axis_of_b_in_HSE06": "-0.10 -0.06 0.99", "quadrupole_coupling_eQVzz/h_MHz": {"HSE06": 3.98, "DD-PBE0": 3.99, "r²SCAN": 4.0, "PBEsol": 3.74}, "η_in_HSE06": 0.36}, {"nucleus": "¹⁴N", "count": 3, "place_Å": "-1.27 -0.72 -2.42", "from_the_nearest_atom_with_the_most_spin_Å": 2.3, "neighbours": "3 B at 1.43 to 1.48 Å", "spin_on_each_atom": {"HSE06": 0.018, "DD-PBE0": 0.018, "r²SCAN": 0.016, "PBEsol": 0.018}, "spin_in_its_sphere_in_HSE06": {"s": 0.001, "p": 0.003}, "isotropic_a_MHz": {"HSE06": 3.64, "DD-PBE0": 3.69, "r²SCAN": 4.79, "PBEsol": 2.72}, "core's_part_of_a_in_HSE06_MHz": -0.23, "axial_b_MHz": {"HSE06": 0.9, "DD-PBE0": 0.91, "r²SCAN": 0.92, "PBEsol": 0.81}, "principal_values_in_HSE06_MHz": [5.44, 2.78, 2.7], "axis_of_b_in_HSE06": "0.50 0.29 0.82", "quadrupole_coupling_eQVzz/h_MHz": {"HSE06": -0.39, "DD-PBE0": -0.4, "r²SCAN": -0.39, "PBEsol": -0.37}, "η_in_HSE06": 0.49}, {"nucleus": "¹¹B", "count": 3, "place_Å": "0.00 -2.89 0.98", "from_the_nearest_atom_with_the_most_spin_Å": 3.32, "neighbours": "3 N at 1.45 Å", "spin_on_each_atom": {"HSE06": 0.021, "DD-PBE0": 0.021, "r²SCAN": 0.021, "PBEsol": 0.026}, "spin_in_its_sphere_in_HSE06": {"s": 0.001, "p": 0.012}, "isotropic_a_MHz": {"HSE06": 2.12, "DD-PBE0": 2.17, "r²SCAN": 3.41, "PBEsol": 2.05}, "core's_part_of_a_in_HSE06_MHz": -2.4, "axial_b_MHz": {"HSE06": 1.51, "DD-PBE0": 1.48, "r²SCAN": 1.5, "PBEsol": 1.93}, "principal_values_in_HSE06_MHz": [5.14, 1.01, 0.21], "axis_of_b_in_HSE06": "0.00 -0.07 1.00", "quadrupole_coupling_eQVzz/h_MHz": {"HSE06": 3.63, "DD-PBE0": 3.65, "r²SCAN": 3.65, "PBEsol": 3.33}, "η_in_HSE06": 0.07}, {"nucleus": "¹⁴N", "count": 6, "place_Å": "-1.27 -2.19 0.99", "from_the_nearest_atom_with_the_most_spin_Å": 3.02, "neighbours": "3 B at 1.43 to 1.45 Å", "spin_on_each_atom": {"HSE06": 0.0, "DD-PBE0": 0.0, "r²SCAN": 0.0, "PBEsol": 0.001}, "spin_in_its_sphere_in_HSE06": {"p": -0.003}, "isotropic_a_MHz": {"HSE06": -1.15, "DD-PBE0": -1.15, "r²SCAN": -1.01, "PBEsol": -1.1}, "core's_part_of_a_in_HSE06_MHz": 0.23, "axial_b_MHz": {"HSE06": 0.1, "DD-PBE0": 0.1, "r²SCAN": 0.1, "PBEsol": 0.08}, "principal_values_in_HSE06_MHz": [-1.33, -1.17, -0.95], "quadrupole_coupling_eQVzz/h_MHz": {"HSE06": -0.31, "DD-PBE0": -0.31, "r²SCAN": -0.35, "PBEsol": -0.41}, "η_in_HSE06": 0.44}, {"nucleus": "¹⁴N", "count": 3, "place_Å": "1.25 -0.71 4.30", "from_the_nearest_atom_with_the_most_spin_Å": 5.16, "neighbours": "3 B at 1.44 to 1.45 Å", "spin_on_each_atom": {"HSE06": 0.004, "DD-PBE0": 0.004, "r²SCAN": 0.004, "PBEsol": 0.004}, "spin_in_its_sphere_in_HSE06": {"p": 0.001}, "isotropic_a_MHz": {"HSE06": 1.07, "DD-PBE0": 1.08, "r²SCAN": 1.29, "PBEsol": 1.13}, "core's_part_of_a_in_HSE06_MHz": -0.06, "axial_b_MHz": {"HSE06": 0.13, "DD-PBE0": 0.13, "r²SCAN": 0.16, "PBEsol": 0.11}, "principal_values_in_HSE06_MHz": [1.33, 0.94, 0.93], "axis_of_b_in_HSE06": "0.25 -0.14 0.96", "quadrupole_coupling_eQVzz/h_MHz": {"HSE06": -0.12, "DD-PBE0": -0.13, "r²SCAN": -0.05, "PBEsol": 0.13}, "η_in_HSE06": 0.11}], "agreement_between_methods": {"about": "Each is against HSE06. The overlap is 1 − Σ|s − s′|/Σ(|s| + |s′|) over all atoms, and is 1 where their spins are the same. The counts and the mean are over the shells above that have a principal value of 5 MHz or more in HSE06, and the mean is of the changes' sizes, in the principal value whose axis lies nearest to that of HSE06's largest. DD-PBE0 has nearly HSE06's share of exact exchange in this host, so their agreement is little test.", "DD-PBE0": {"overlap_of_the_atoms'_spins": 1.0, "shells_with_the_same_sign_of_a": "6 of 6", "same_strongest_shell": true, "mean_change_in_the_largest_principal_value_percent": 1}, "r²SCAN": {"overlap_of_the_atoms'_spins": 0.98, "shells_with_the_same_sign_of_a": "6 of 6", "same_strongest_shell": true, "mean_change_in_the_largest_principal_value_percent": 15}, "PBEsol": {"overlap_of_the_atoms'_spins": 0.93, "shells_with_the_same_sign_of_a": "6 of 6", "same_strongest_shell": true, "mean_change_in_the_largest_principal_value_percent": 14}}, "host_crystal": {"space_group": "P6_3/mmc", "primitive_cell_Å": ["2.5040 0.0000 0.0000", "-1.2520 2.1685 0.0000", "0.0000 0.0000 6.6610"], "supercell_matrix": [[-2, 3, -1], [-2, 3, 1], [5, 3, -1]], "nearest_image_Å": 12.8}, "run_times": ["a rough start in PBEsol or PBEsol+U, an HSE06 relaxation, and the couplings in HSE06 and then in the three other methods, in VASP (169 atoms): 2,117 s on 16 vCPUs (Intel Xeon)."]}